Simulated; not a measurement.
{"formula": "C20H20N6O8Zn", "space_group": "P-1", "property": "refractive index and optical absorption", "method": {"name": "r²SCAN+rVV10 by independent particles, moved to HSE06's gap, without excitons, local fields, phonons or spin–orbit coupling", "program": "dft", "known_error": "In our tests on three crystals of molecules or rare-gas atoms the refractive index was 6 to 9% too high, partly because their relaxed cells are denser than the measured ones."}, "notes": ["Local fields, which are strong in a molecule or a molecular ion, would lower the index most along its bonds, and can halve the birefringence, though they hardly changed a carbonate's.", "The onsets rest on HSE06's gap, which is too narrow in such crystals, and leave out excitons, which lower a real edge and so take back much of that error, or reverse it. In our two tests, that gap lay 0.3 and 0.4 eV above the measured edge of absorption.", "The remaining notes are on the crystal's structure and ground state.", "In a crystal of molecules, the gap in r²SCAN+rVV10 was typically 35 to 45% narrower than by G₀W₀ in our tests."], "structure": {"cell": {"a": 6.204, "b": 6.762, "c": 12.774, "alpha": 100.28, "beta": 92.47, "gamma": 113.64}, "sites": [["Zn", "1a", 0, 0, 0], ["C", "2i", 0.0348, 0.1084, 0.2419], ["C", "2i", 0.1303, 0.1495, 0.3475], ["C", "2i", 0.1885, 0.6779, 0.4054], ["C", "2i", 0.2122, 0.6582, 0.2062], ["C", "2i", 0.318, 0.6872, 0.3185], ["C", "2i", 0.3742, 0.2152, 0.3706], ["C", "2i", 0.401, 0.202, 0.1831], ["C", "2i", 0.4447, 0.2711, 0.6579], ["C", "2i", 0.4841, 0.2513, 0.4812], ["C", "2i", 0.4886, 0.7539, 0.7136], ["O", "2i", 0.0111, 0.4256, 0.8138], ["O", "2i", 0.1989, 0.8131, 0.9693], ["O", "2i", 0.2509, 0.2815, 0.9497], ["O", "2i", 0.3557, 0.7226, 0.1399], ["N", "2i", 0.166, 0.1297, 0.1605], ["N", "2i", 0.286, 0.7095, 0.5053], ["N", "2i", 0.3445, 0.2407, 0.5589], ["H", "2i", 0.0026, 0.6483, 0.3947], ["H", "2i", 0.0172, 0.1284, 0.4106], ["H", "2i", 0.1542, 0.9468, 0.7802], ["H", "2i", 0.114, 0.6735, 0.917], ["H", "2i", 0.1675, 0.339, 0.9049], ["H", "2i", 0.2527, 0.7717, 0.0336], ["H", "2i", 0.298, 0.6959, 0.699], ["H", "2i", 0.333, 0.2659, 0.7215], ["H", "2i", 0.3912, 0.2862, 0.9162], ["H", "2i", 0.5019, 0.2183, 0.1156]], "relaxed_in": "r²SCAN+rVV10", "starting_structure": "a measured one from the Crystallography Open Database"}, "values": {"refractive_index_at_long_wavelengths": 1.83, "electronic_permittivity": 3.33, "refractive_index_at_589_nm": 1.88, "refractive_index_at_589_nm_by_polarisation": {"at 12° from b": 1.56, "at 27° from a": 1.93, "at 26° from c": 2.12}, "birefringence_at_long_wavelengths": 0.489, "birefringence_at_589_nm": 0.569, "abbe_number": 18, "onset_of_direct_absorption_at_1_per_μm_eV": 3.89, "onset_above_band_gap_eV": 0.04, "onset_of_direct_absorption_at_10_per_μm_eV": 4.05, "direct_absorption_at_589_nm_per_μm": 0, "efficiency_of_an_ideal_solar_cell_0.5_μm_thick_by_direct_absorption_percent": 0.1}, "ground_state": {"method": "r²SCAN+rVV10", "program": "dft", "energy_above_hull_meV_per_atom": 184, "magnetic_order": "none"}, "notes_on_the_results": {"notes": ["Every transition is moved up by 0.97 eV, which makes the least direct gap 3.88 eV, as in HSE06. The band gap in HSE06 is 3.85 eV, and without phonons nothing is absorbed between the two.", "The transition across r²SCAN+rVV10's least direct gap, at Γ, is forbidden or nearly so: its Kane energy 2|p|²/m is under 0.01 eV. The first transition at that point whose mean Kane energy is 1 eV or more lies 0.20 eV higher.", "Some polarisation reaches 1 per μm at 3.88 eV, and at 4.19 eV all of them do, a spread of 0.31 eV. The first polarisation lies at 43° from c and the last at 52° from b, 87° apart.", "Up to 11 eV, the mean ε₂, smoothed by 0.1 eV, has peaks of 3.7 at 5.2 eV, 3.6 at 6.5 eV, 1.4 at 8.5 eV and 1.2 at 9.8 eV."]}, "run_times": {"this_property": ["HSE06 single point with band energies (55 atoms, 24 k-points, bands at 7 k-points): 43 s on 32 vCPUs (Intel Xeon).", "r²SCAN+rVV10 single point with independent-particle optics (55 atoms, 40 k-points, 20-point k-mesh for the optics, 218 bands, k·p interpolation between the k-points): 58 s on 16 vCPUs (Intel Xeon).", "r²SCAN+rVV10 single point with independent-particle optics (55 atoms, 40 k-points, 1 k-point for the optics, 75 empty bands): 29 s on 16 vCPUs (Intel Xeon).", "Together these used 46 vCPU-minutes."]}}